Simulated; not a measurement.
{"formula": "BaYCuTe3", "space_group": "Cmcm", "property": "dielectric response", "method": {"name": "r²SCAN perturbation theory for the field, and r²SCAN+rVV10 finite displacements for the vibrations, at 0 K", "program": "dft"}, "notes": ["In our tests on crystals that have gaps under 1.5 eV and no Pb or Bi, the electronic permittivity was up to 40% off.", "Our six compounds of Cu had electronic permittivities 15 to 38% too high.", "The indices and the reflectance, at normal incidence, hold well below the gap and above the vibrations, and the polarisability is by Clausius and Mossotti's relation. A single permittivity is a mean over directions, and the single index and the reflectance follow from the mean electronic permittivity. The principal indices are listed lowest first, and the birefringence is their spread.", "Tensors have x along a and y in the plane of a and b, and a Born tensor is that of the atom at its site's listed position, with a row for each direction of the field. An element's sites are numbered in the structure's order.", "The listed frequencies are harmonic, at Γ and transverse, with each degenerate set given once. Stability away from Γ wasn't calculated.", "The values leave out spin–orbit coupling.", "The remaining notes are on the crystal's structure and ground state.", "r²SCAN+rVV10 puts Cu's and Ag's filled d levels too high, so such a compound's gap is typically 0.6 to 1.1 eV too narrow, and can close.", "With spin–orbit coupling a gap in r²SCAN+rVV10 is usually too narrow, so it needn't be nearer the real one than the gap without."], "caution": "Some of these results are doubtful; see the notes after them.", "values": {"static_permittivity": 15.5, "electronic_permittivity": 8.12, "ionic_permittivity": 7.37, "refractive_index": 2.85, "principal_refractive_indices": [2.723, 2.908, 2.912], "birefringence": 0.19, "reflectance_below_the_gap": 0.231, "electronic_polarisability_Å3_per_formula_unit": 31.1, "static_permittivity_tensor": [[15.6, 0, 0], [0, 13.4, 0], [0, 0, 17.5]], "electronic_permittivity_tensor": [[8.45, 0, 0], [0, 7.41, 0], [0, 0, 8.48]], "born_charges_e": [{"site": "Ba", "mean": 2.98, "tensor": [[2.64, 0, 0], [0, 3.62, 0], [0, 0, 2.67]]}, {"site": "Y", "mean": 3.78, "tensor": [[4.4, 0, 0], [0, 2.34, 0.3], [0, 0.36, 4.61]]}, {"site": "Cu", "mean": 0.53, "tensor": [[0.61, 0, 0], [0, 0.43, 0], [0, 0, 0.55]]}, {"site": "Te1", "mean": -2.39, "tensor": [[-1.96, 0, 0], [0, -1.96, 0], [0, 0, -3.25]]}, {"site": "Te2", "mean": -2.45, "tensor": [[-2.85, 0, 0], [0, -2.21, 0.26], [0, 0.39, -2.29]]}], "infrared_active_frequencies_cm-1": [37, 52, 61, 75, 87, 88, 90, 118, 126, 129, 132, 134, 164, 173, 173, 177], "permittivity_that_each_adds": [0.5, 0.13, 0.44, 0.56, 0.12, 0.67, 0.83, 0.23, 0.01, 0.03, 2.12, 0.56, 0.31, 0.34, 0.51, 0.0], "other_optical_frequencies_cm-1": [45, 50, 55, 56, 69, 74, 77, 100, 108, 117, 124, 125, 128, 129, 137, 142, 143], "highest_polar_longitudinal_frequency_cm-1": 200}, "structure": {"cell": {"a": 4.41, "b": 14.79, "c": 11.355}, "sites": [["Ba", "4c", 0, 0.2507, 0.25], ["Y", "4a", 0, 0, 0], ["Cu", "4c", 0, 0.5334, 0.25], ["Te", "4c", 0, 0.9306, 0.25], ["Te", "8f", 0, 0.3625, 0.5613]], "relaxed_in": "r²SCAN+rVV10", "starting_structure": "a measured one from the Crystallography Open Database"}, "ground_state": {"method": "r²SCAN+rVV10", "program": "dft", "energy_above_hull_meV_per_atom": 0, "magnetic_order": "none"}, "notes_on_the_results": {"notes": ["The least direct gap is only 1.09 eV in r²SCAN, whose gaps are usually too narrow, so the electronic permittivity and the figures that follow from it may be too large. In our tests r²SCAN's ε∞ was 7% above measurement in GaAs, but 29% in Cu₂O, whose band edge has d states.", "Of the 7.37 that the ions add to the mean permittivity, 2.12 comes from the vibration at 132 cm⁻¹ (kinetic energy 52% Y and 36% Te), 0.83 from that at 90 cm⁻¹ (47% Ba and 44% Te) and 0.67 from that at 88 cm⁻¹ (51% Ba and 34% Te). The lowest vibration that adds 0.1 or more is at 37 cm⁻¹ (51% Te, 28% Ba and 20% Y), and adds 0.50. The polar vibrations' mean frequency, weighted by what each adds and taken over inverse squares, is 84 cm⁻¹.", "The lowest optical vibration's kinetic energy is 51% Te, 28% Ba and 20% Y, and the highest one's 77% Y and 17% Te.", "The structure's symmetry forbids piezoelectricity."], "on_the_method": {"known_error": "In our tests against measurements, in r²SCAN, electronic permittivities over 5, in transition metals' compounds, were typically 16% too high (12 crystals), and static ones under 20 in those compounds were 13% off (10, mostly measured at room temperature)."}}, "run_times": {"this_property": ["r²SCAN+rVV10 finite-difference Γ-point phonons with their ground state (12 atoms, 80 k-points): 2.2 min on 16 vCPUs (AMD EPYC).", "r²SCAN DFPT permittivity and Born charges with their ground state (12 atoms, 80 k-points, 605-point k-mesh for the density and further k-points of its own for the field's response): 2.6 min on 16 vCPUs (AMD EPYC).", "Together these used 76 vCPU-minutes."]}}